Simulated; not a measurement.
{"formula": "SrMn2F6", "space_group": "P-31m", "property": "infrared spectrum", "method": {"name": "r²SCAN+U (U = 1.7 eV on Mn), from the harmonic vibrations at Γ and the Born charges, with those charges from Berry phases, and with the electronic permittivity in HSE06", "program": "dft", "known_error": "In our tests of r²SCAN on 200 measured infrared and Raman lines of 41 crystals, half of the frequencies were within 1.6% and nine in ten within 7%, soft ones worst, but no intensity was compared with a measurement; none of those tests was on a magnet."}, "notes": ["In our tests HSE06's electronic permittivity was 5% below the measured one in MnO, and 7 to 25% below PBEsol+U's in four oxides.", "By symmetry, the optical modes are 2A1g + 4Eg, seen in Raman spectra alone; 3A2u + 4Eu, seen in infrared spectra alone; and A1u + 2A2g, seen in neither.", "Only a few kinds of bond are examined in naming a mode's motion, so it may also stretch others.", "The lines are at their harmonic, transverse frequencies. Stability away from Γ wasn't calculated. Intensities are areas, averaged over directions and for a mole of the formula as it's written. A relative one has the largest as 100, and is null where symmetry forbids the line. Brackets give the direction of the field that is absorbed. Only the main shares of the kinetic energy are given.", "The remaining notes are on the crystal's structure and ground state.", "In our tests on five chlorides and bromides, the gap in r²SCAN with a U was up to 1.5 eV too narrow. We have tested no fluoride, whose gap may be several eV too narrow.", "r²SCAN+U can choose the wrong magnetic order, or give one to a crystal that really has none."], "caution": "The crystal's structure or ground state is in some doubt; see the notes after the results.", "structure": {"cell": {"a": 5.555, "c": 5.147}, "sites": [["Sr", "1a", 0, 0, 0], ["Mn", "2d", "1/3", "2/3", 0.5], ["F", "6k", 0.3552, 0, 0.2803]], "relaxed_in": "r²SCAN+U (U = 1.7 eV on Mn)", "starting_structure": "a calculated one from the Alexandria database"}, "values": {"infrared_active_lines": 7, "strongest_line_cm-1": 315, "its_intensity_km_per_mol": 1182, "total_intensity_km_per_mol": 2058, "highest_polar_longitudinal_frequency_cm-1": 464, "lines": [{"frequency_cm-1": 81, "symmetry": "A2u (∥ c)", "relative_intensity": 7, "raman_active": false, "kinetic_energy": "F 70%, Sr 30%"}, {"frequency_cm-1": 101, "symmetry": "A2g", "relative_intensity": null, "raman_active": false, "kinetic_energy": "Mn 82%, F 18%"}, {"frequency_cm-1": 120, "symmetry": "Eg", "relative_intensity": null, "raman_active": true, "kinetic_energy": "F 96%"}, {"frequency_cm-1": 140, "symmetry": "Eu (⊥ c)", "relative_intensity": 20, "raman_active": false, "kinetic_energy": "F 53%, Sr 46%"}, {"frequency_cm-1": 169, "symmetry": "Eu (⊥ c)", "relative_intensity": 2, "raman_active": false, "kinetic_energy": "F 47%, Mn 31%, Sr 23%"}, {"frequency_cm-1": 199, "symmetry": "A1g", "relative_intensity": null, "raman_active": true, "kinetic_energy": "F 100%"}, {"frequency_cm-1": 218, "symmetry": "A2u (∥ c)", "relative_intensity": 0, "raman_active": false, "kinetic_energy": "Sr 41%, Mn 31%, F 28%"}, {"frequency_cm-1": 235, "symmetry": "Eg", "relative_intensity": null, "raman_active": true, "kinetic_energy": "Mn 71%, F 29%"}, {"frequency_cm-1": 253, "symmetry": "Eg", "relative_intensity": null, "raman_active": true, "kinetic_energy": "F 94%", "motion": "stretches Mn–F"}, {"frequency_cm-1": 289, "symmetry": "Eu (⊥ c)", "relative_intensity": 0, "raman_active": false, "kinetic_energy": "F 94%", "motion": "stretches Mn–F"}, {"frequency_cm-1": 310, "symmetry": "A2g", "relative_intensity": null, "raman_active": false, "kinetic_energy": "F 82%, Mn 18%", "motion": "stretches Mn–F"}, {"frequency_cm-1": 315, "symmetry": "Eu (⊥ c)", "relative_intensity": 100, "raman_active": false, "kinetic_energy": "F 70%, Mn 29%", "motion": "stretches Mn–F"}, {"frequency_cm-1": 334, "symmetry": "A2u (∥ c)", "relative_intensity": 43, "raman_active": false, "kinetic_energy": "F 66%, Mn 33%", "motion": "stretches Mn–F"}, {"frequency_cm-1": 377, "symmetry": "Eg", "relative_intensity": null, "raman_active": true, "kinetic_energy": "F 82%, Mn 18%", "motion": "stretches Mn–F"}, {"frequency_cm-1": 383, "symmetry": "A1u", "relative_intensity": null, "raman_active": false, "kinetic_energy": "F 100%", "motion": "stretches Mn–F"}, {"frequency_cm-1": 422, "symmetry": "A1g", "relative_intensity": null, "raman_active": true, "kinetic_energy": "F 100%", "motion": "stretches Mn–F"}]}, "ground_state": {"method": "r²SCAN+U", "program": "dft", "energy_above_hull_meV_per_atom": 37, "magnetic_order": "ferromagnetic", "kind_of_order_is_decided_in_this_method": false}, "notes_on_the_results": {"notes": ["The Born charges, as means over directions and each element's atoms, are 2.47 for Sr, 2.22 for Mn and −1.15 for F. A line's dipole needn't follow from the mean Born charges, since their principal values run from −1.46 to −0.72 for F.", "The remaining notes are on the crystal's structure and ground state.", "The magnetic order is undecided, since the lowest states are too close to rank with confidence.", "The gap depends on the order: in r²SCAN+U and on the same k-points, another state, with opposed spins and no net moment, has a gap that is 0.29 eV wider."]}, "run_times": {"this_property": ["r²SCAN+U finite-difference Γ-point phonons with their ground state (9 atoms, 80 k-points, spin-polarised): 52 s on 16 vCPUs (Intel Xeon).", "r²SCAN+U single point with Berry-phase polarisation, 7 runs (9 atoms, 80 k-points, spin-polarised): 12 to 33 s each on 4 vCPUs (Intel Xeon), summing to 3.0 min.", "HSE06 single point (9 atoms, 3×3×3 k-mesh, spin-polarised): 17 s on 16 vCPUs (Intel Xeon).", "HSE06 DFPT permittivity and Born charges with their ground state (9 atoms, 3×3×3 k-mesh, further k-points of its own for the field's response, spin-polarised): 2.0 min on 16 vCPUs (Intel Xeon).", "Together these used 62 vCPU-minutes."]}}